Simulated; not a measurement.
{"subject": "Segregation of Zr in place of Hf, at charge 0, to the (110) twin boundary of HfO2 (monoclinic)", "series": ["Guests in place of Hf at the (110) twin boundary of HfO2 (monoclinic), in which the guest or its charge changes", "Zr in place of Hf, at charge 0, at the grain boundaries of HfO2 (monoclinic), in which the boundary changes"], "method": "Plane-wave PAW r²SCAN, at a cutoff of 540 eV, with no spin–orbit coupling, zero-point energy or entropy. The periodic cell has 324 sites and one guest for every 1.15 nm² of the boundary, 9.5 Å from its images. Its size is fixed, and its second boundary is 16.4 Å away. The learned potential PET-MAD proposed forms at the boundary from 52 starts. r²SCAN relaxed 5 of those forms, mostly the likeliest to be lowest, and then 3 distortions of its lowest. The perfect crystal, in a cell of 240 sites, was searched likewise. Throughout, the perfect crystal included, the guest replaces one Hf atom. It may prefer another sort of site, which isn't compared here. A guest beside a vacancy wasn't tried, and a large one may lie lower there. Relaxations ran to 0.015 eV/Å, looser than the program's default, on 2 k-points with a Gaussian smearing of 0.01 eV. Each energy is a single point, with a search for lower electronic states, extrapolated to no smearing. The other cells' meshes are about as dense. The other methods are such single points on r²SCAN's lowest structures, scaled to their own volume of HfO2: HSE06 (510 eV, lengths × 1), DD-PBE0 (510 eV, lengths × 1.001) and PBEsol (510 eV, lengths × 0.9974). DD-PBE0 is the dielectric-dependent hybrid, with 22.0% of exact exchange, from r²SCAN's ε∞ of the crystal. The hybrids' search is the program's lighter one, without its test of stability. Levels are one-electron energies, averaged over the k-points and counted from the perfect crystal's valence edge in the same method. Up to four near the gap are listed, if they lie in it or have a fifth of their weight near the guest. Neighbours are an element's atoms up to 1.25 times as far as its nearest. A segregation energy is a form's energy less that of the guest's lowest form in the perfect crystal, so a negative one means that the boundary binds it. Whether the guest would dissolve or precipitate isn't tested.", "known_errors": "In our tests on 5 cases in oxides, twice the area moved the lowest segregation energy by 0.07 eV on average (12% of the mean size, and at most 0.29 eV). Harder searches on other potentials found a form over 0.05 eV lower, in the bulk or at the boundary, in none of 12 random cases.", "lab_check": "Our segregation energies in oxides have no lab check, as we found no usable measurement.", "clean_boundary": {"method": "r²SCAN", "crystal": "monoclinic", "disorientation_deg": 91.54, "energy_J_m2": 0.547, "excess_volume_A": 0.09, "roomiest_hole_radius_A": 2.13, "roomiest_hole_radius_in_the_bulk_A": 2.03, "repeat_in_coincidence_cells": 1, "found_by": "A search of 1,166 trials on interatomic potentials, ranked by the learned PET-MAD, varied the grains' slide, the boundary's number of atoms and its repeat, at the crystal's composition. r²SCAN relaxed the lowest candidates, and this is the lowest of those that ended soundly, or the simplest that ties with it. A candidate whose thin grains transformed to their middles fell lower, so this form is metastable in this cell."}, "gap_of_the_perfect_crystal_eV": {"r²SCAN": 4.59, "HSE06": 5.68, "DD-PBE0": 6.15, "PBEsol": 4.0}, "in_the_perfect_crystal": [{"form": "in place of Hf", "r²SCAN": {"site_without_the_guest": {"neighbours": "7 O at a mean 2.15 Å", "Voronoi_volume_A3": 9.2}, "guest_to_neighbours_A": {"O": [2.05, 2.06, 2.15, 2.15, 2.18, 2.25, 2.26]}, "guest_Voronoi_volume_A3": 9.4, "largest_move_of_the_host_A": 0.02, "guest_Bader_charge_e": 2.69, "levels": []}, "HSE06": {"levels": []}}], "at_the_boundary": [{"form": "in place of Hf, on the plane (the roomiest site)", "such_places_per_nm2": 5.22, "r²SCAN": {"site_without_the_guest": {"neighbours": "6 O at a mean 2.10 Å", "Voronoi_volume_A3": 9.6}, "guest_to_neighbours_A": {"O": [2.02, 2.05, 2.07, 2.08, 2.19, 2.28]}, "guest_Voronoi_volume_A3": 9.8, "largest_move_of_the_host_A": 0.06, "guest_Bader_charge_e": 2.67, "levels": [], "segregation_energy_eV": -0.03}, "HSE06": {"levels": []}}, {"form": "in place of Hf, 2.0 Å from the plane", "such_places_per_nm2": 5.22, "r²SCAN": {"site_without_the_guest": {"neighbours": "7 O at a mean 2.15 Å", "Voronoi_volume_A3": 9.3}, "guest_to_neighbours_A": {"O": [2.04, 2.11, 2.13, 2.13, 2.17, 2.26, 2.3]}, "guest_Voronoi_volume_A3": 9.4, "largest_move_of_the_host_A": 0.04, "guest_Bader_charge_e": 2.7, "levels": [{"eV": 4.85, "filling": 0.0, "share_on_the_guest": 0.17, "share_within_3.2_A": 0.27}], "segregation_energy_eV": -0.02}}, {"form": "in place of Hf, 1.8 Å from the plane", "such_places_per_nm2": 5.22, "r²SCAN": {"site_without_the_guest": {"neighbours": "7 O at a mean 2.14 Å", "Voronoi_volume_A3": 9.3}, "guest_to_neighbours_A": {"O": [2.08, 2.11, 2.11, 2.13, 2.17, 2.22, 2.28]}, "guest_Voronoi_volume_A3": 9.5, "largest_move_of_the_host_A": 0.04, "guest_Bader_charge_e": 2.7, "levels": [], "segregation_energy_eV": -0.02}}, {"form": "in place of Hf, 3.5 Å from the plane (the tightest site)", "such_places_per_nm2": 5.22, "r²SCAN": {"site_without_the_guest": {"neighbours": "7 O at a mean 2.15 Å", "Voronoi_volume_A3": 9.2}, "guest_to_neighbours_A": {"O": [2.02, 2.04, 2.12, 2.16, 2.18, 2.27, 2.31]}, "guest_Voronoi_volume_A3": 9.4, "largest_move_of_the_host_A": 0.02, "guest_Bader_charge_e": 2.68, "levels": [], "segregation_energy_eV": 0.0}}, {"form": "in place of Hf, 3.6 Å from the plane", "such_places_per_nm2": 5.22, "r²SCAN": {"site_without_the_guest": {"neighbours": "7 O at a mean 2.15 Å", "Voronoi_volume_A3": 9.2}, "guest_to_neighbours_A": {"O": [2.04, 2.06, 2.13, 2.14, 2.23, 2.25, 2.27]}, "guest_Voronoi_volume_A3": 9.4, "largest_move_of_the_host_A": 0.03, "guest_Bader_charge_e": 2.69, "levels": [{"eV": 4.77, "filling": 0.0, "share_on_the_guest": 0.12, "share_within_3.2_A": 0.21}], "segregation_energy_eV": 0.0}}], "lowest_form": {"segregation_energy_eV": {"r²SCAN": -0.03, "HSE06": -0.03, "DD-PBE0": -0.03, "PBEsol": -0.03}, "agreement": "In r²SCAN, HSE06, DD-PBE0 and PBEsol the value is within 0.05 eV of zero."}, "cohesion": {"method": "The cell is parted at a weak cut, though not the weakest, by 13 Å of vacuum, with a dipole correction, and relaxed. The change in the work of separation is the guest's energy on the faces less that in its lowest form at the boundary (Rice and Wang's measure), so a positive one strengthens it and a negative one embrittles it. This is ideal brittle parting, with no plasticity, and it matters only as far as the guest gathers there. r²SCAN relaxed 9 of the potential's forms on the faces.", "lab_check": "Too few measurements could be compared to pass or fail our changes to cohesion in oxides. r²SCAN had the wrong sign for the only guest with a value, which loose tests find to strengthen Al₂O₃'s boundaries.", "with_the_guest_in_its_lowest_form_on_or_just_under_either_face": {"form": "in place of Hf, 0.6 Å beneath the outermost plane of a face that ends in O, though open to the vacuum", "r²SCAN": {"site_without_the_guest": {"neighbours": "5 O at a mean 2.10 Å"}, "guest_to_neighbours_A": {"O": [1.94, 1.94, 2.09, 2.31, 2.35]}, "largest_move_of_the_host_A": 0.06, "guest_Bader_charge_e": 2.6, "levels": [{"eV": 0.08, "filling": 1.0, "share_on_the_guest": 0.0, "share_within_3.2_A": 0.24}, {"eV": 0.16, "filling": 1.0, "share_on_the_guest": 0.0, "share_within_3.2_A": 0.24}, {"eV": 0.24, "filling": 1.0, "share_on_the_guest": 0.0, "share_within_3.2_A": 0.14}, {"eV": 0.39, "filling": 1.0, "share_on_the_guest": 0.0, "share_within_3.2_A": 0.28}], "segregation_energy_eV": -0.19}, "HSE06": {"levels": [{"eV": 0.22, "filling": 1.0, "share_on_the_guest": 0.0, "share_within_3.2_A": 0.14}, {"eV": 0.36, "filling": 1.0, "share_on_the_guest": 0.0, "share_within_3.2_A": 0.26}, {"eV": 5.37, "filling": 0.0, "share_on_the_guest": 0.0, "share_within_3.2_A": 0.0}, {"eV": 5.52, "filling": 0.0, "share_on_the_guest": 0.05, "share_within_3.2_A": 0.13}]}, "change_in_work_of_separation_eV_per_guest": {"r²SCAN": -0.16, "HSE06": -0.13, "DD-PBE0": -0.13, "PBEsol": -0.13}, "at_this_coverage": {"r²SCAN": {"J_m2": -0.02, "percent_of_the_clean_work": -0.7}}, "agreement": "The methods agree on the sign. In r²SCAN, HSE06, DD-PBE0 and PBEsol it lowers the work of this parting, which may not be the easiest. They span 0.03 eV, or 19% of the largest."}, "with_the_guest_left_where_that_cut_finds_it": "the same form"}, "structure": {"about": "The lowest form at the boundary, relaxed in r²SCAN, in Å, from the guest outwards. The boundary is normal to z.", "cell": [[9.748, 7.231, 0.0], [-6.136, 7.231, 0.0], [0.0, 0.0, 32.705]], "atoms": "Zr 0.00 0.00 0.00; O 1.05 -1.70 -0.30; O -0.58 -0.14 1.96; O -1.15 0.37 -1.68; O 0.61 1.95 0.41; O -1.65 -1.44 0.05; O 1.49 0.43 -1.67; O 2.04 0.20 2.10; O -2.08 2.21 0.07; Hf -2.14 -1.52 2.10; Hf 0.06 0.16 -3.39; Hf 2.64 -1.33 -1.77; Hf -2.65 -1.33 -1.76; Hf 0.39 -3.62 0.14; Hf -0.45 3.63 0.14; Hf 2.21 2.28 1.88; O 1.04 -1.59 -3.17; Hf 0.49 0.02 3.68; O -0.74 -3.25 1.81; Hf -2.54 2.10 -1.99; O -3.25 0.20 2.11; O 3.21 2.21 0.07; O 0.61 2.03 3.30; O 3.66 -1.43 0.04; Hf 2.75 2.10 -1.99; O -0.95 3.45 -1.82; Hf 3.16 -1.51 2.10; O 1.89 -3.19 1.78; O -1.64 -1.13 -3.60; O -3.81 0.43 -1.65; O -0.10 -3.78 -1.82; Hf -3.09 2.28 1.88; O -0.96 -1.70 3.90; O 1.30 1.90 -3.75; O -1.36 1.92 -3.78; O 4.15 0.37 -1.68; O 1.05 4.05 1.78; O 1.70 -1.71 3.86; O -4.25 -1.69 -0.29; O 1.67 3.83 -2.04; O -1.59 3.99 1.81; O 2.52 -3.41 -2.04; O -2.78 -3.40 -2.04; O -2.07 2.47 3.71; Hf 0.46 -3.46 3.51; O -3.41 -3.19 1.78; Hf 0.09 3.63 -3.56; O -4.69 1.93 0.41; O 4.73 -0.14 1.94; Hf 0.93 -3.60 -3.56; Hf -0.38 3.78 3.51; O -1.25 -5.02 0.07; O 3.65 -1.13 -3.60; Hf 5.29 0.00 -0.02; Hf -5.30 -0.01 -0.01; O -0.77 0.43 5.32; O -0.03 -0.20 -5.39; O 3.22 2.47 3.71; O -4.26 -1.59 -3.17; O -3.59 -1.71 3.86; O 0.20 5.55 -0.29; O 1.87 0.48 5.36; O 3.71 3.99 1.80; Hf -2.25 -4.95 1.88; Hf -1.70 -5.13 -1.99; O 3.93 1.91 -3.78; O -3.99 1.90 -3.75; O 4.35 3.45 -1.82; Hf -4.81 0.02 3.67; Hf 4.85 3.62 0.14; Hf -1.72 -1.46 -5.62; O 4.33 -1.70 3.89; O -4.69 2.03 3.30; O -0.34 -3.18 -5.21; Hf -2.22 -1.29 5.57; O -1.23 -4.76 3.71; O -5.86 -0.14 1.94; O 5.90 1.93 0.41; Hf -5.24 0.16 -3.39; Hf 5.35 0.17 -3.39; O -3.42 0.48 5.36; Hf 1.80 5.90 -1.77; O 2.81 5.80 0.05; O 2.63 0.32 -5.89; O -2.67 0.32 -5.89; O 0.19 5.64 -3.17; Hf -2.62 2.33 -5.46; Hf 3.08 -1.29 5.57; Hf -2.16 2.15 5.74; O -0.47 3.42 5.51; Hf 2.68 2.33 -5.46; Hf 2.32 5.72 2.10; O 2.31 -3.14 -5.24; O -0.52 -5.32 -3.78; O -6.44 0.37 -1.67; Hf -4.36 -3.60 -3.56; O -1.18 4.05 -5.21; O 0.37 -3.81 5.51; O 0.86 5.52 3.86; O -2.98 -3.13 -5.24; O 1.47 4.10 -5.24; Hf 3.57 -1.46 -5.62; Hf 5.78 0.02 3.67; Hf 3.13 2.15 5.74; Hf -4.83 -3.46 3.51; O 6.78 0.44 -1.65; O 4.52 0.43 5.32; O 5.90 2.03 3.30; O 0.96 2.08 -6.70; Hf 0.43 0.25 7.09; O 1.36 -1.54 6.82; O -2.27 -3.30 6.00; Hf 0.93 0.08 -7.17; O -3.15 -5.33 -3.75; O 3.02 -3.30 5.99; O 2.18 3.93 5.99; O -1.29 -0.99 7.36; O 5.27 -0.20 -5.40; Hf -1.78 -4.90 -5.46; O -6.26 -1.70 3.90; O -5.32 -0.20 -5.39; O -0.51 -1.64 -7.41; O 7.35 0.20 2.12; O 4.12 4.05 -5.21; Hf -1.32 -5.08 5.74; Hf 0.87 -3.36 -6.98; O -0.94 1.97 7.53; O 2.14 -1.69 -7.37; O -1.69 2.64 -7.25; O -6.94 -1.13 -3.60; O 1.70 1.92 7.49; Hf 0.03 3.87 -6.98; O -3.93 -1.54 6.82; O 4.82 3.42 5.51; O -6.07 0.43 5.32; Hf 0.49 3.69 7.29; O -3.16 -1.69 -7.37; Hf 1.33 -3.54 7.29; O -4.34 2.08 -6.70; Hf -4.37 0.08 -7.17; O 4.01 -0.99 7.36; Hf 2.24 5.94 5.57; Hf 2.73 5.77 -5.62; O 3.60 2.64 -7.25; O -3.59 1.92 7.49; Hf -4.86 0.25 7.09; O -0.85 -4.60 -7.25; O -0.35 0.51 -8.82; O 0.52 5.69 6.82; O 4.35 1.97 7.53; Hf -4.42 -3.36 -6.98; O 7.17 0.48 5.36; O 4.79 -1.64 -7.41; Hf -3.97 -3.54 7.29; O 0.40 -0.15 9.10; Hf 5.73 0.25 7.09; O -3.50 -5.15 -6.70; O 2.30 0.56 -8.87; O -0.10 -5.26 7.53; O -1.83 -6.91 -5.89; O 1.30 5.54 -7.37; Hf -1.78 -1.21 -9.06; O -2.99 0.56 -8.87; O 0.06 -3.11 8.94; Hf 6.22 0.08 -7.17; O -5.80 -1.64 -7.41; Hf -1.32 -1.39 9.38; O -2.75 -5.31 7.49; O 0.00 3.46 -8.99; Hf -1.72 2.23 -9.26; Hf -2.21 2.40 9.18; O 0.84 -3.77 -8.99; Hf 3.52 -1.21 -9.06; O -2.59 -3.06 8.98; O 2.71 -3.06 8.98; O -0.78 4.12 8.94; O -2.25 0.40 9.65; O -6.58 -0.99 7.36; Hf 3.08 2.40 9.18; O 1.87 4.17 8.98; O 3.05 0.40 9.65; O 4.95 0.51 -8.82; Hf 3.57 2.23 -9.26; O -1.81 -3.21 -9.53; Hf 3.98 -1.39 9.38; O -4.89 -0.15 9.10; Hf -1.37 -4.83 9.18; O -5.64 0.51 -8.82; Hf -0.88 -5.00 -9.26; O 1.82 -1.45 -10.35; O 3.48 -3.21 -9.53; Hf 0.87 0.33 -10.61; O 2.64 4.02 -9.53; O -4.46 -3.77 -8.99; O 5.70 -0.15 9.10; O 1.38 2.16 10.46; O -5.23 -3.11 8.94; O -0.82 -0.93 -10.84; Hf 1.33 0.15 10.89; O -3.47 -1.45 -10.35; Hf 2.68 6.02 -9.06; O -0.52 2.05 -11.03; O -0.11 -1.57 11.14; Hf 1.28 -3.29 10.73; O -2.15 -6.67 -8.87; O -1.26 2.68 10.96; O -3.91 2.16 10.46; O 2.13 2.00 -11.00; Hf 0.44 3.94 10.73; Hf 0.92 3.77 -10.78; Hf 1.77 -3.46 -10.78; Hf -4.42 0.33 -10.61; O 2.54 -1.62 11.11; Hf -6.61 -1.39 9.38; O -2.76 -1.62 11.11; Hf -3.96 0.15 10.89; O -3.17 2.00 -11.00; O 4.48 -0.93 -10.84; Hf -3.53 -3.46 -10.78; O -0.42 -4.55 10.96; O 0.98 5.78 -10.35; O -1.41 -6.83 9.65; Hf -4.02 -3.29 10.73; O 4.04 2.68 10.96; O -3.07 -5.07 10.46; O 0.32 -5.18 -11.03; O 4.78 2.05 -11.03; Hf 6.17 0.33 -10.61; O 5.19 -1.57 11.14; O -2.32 -5.23 -11.00; O -6.11 -0.93 -10.84; O -5.40 -1.57 11.14; O 1.69 5.62 11.11; O 0.07 0.57 12.57; O 0.79 0.00 -12.64; Hf 6.63 0.15 10.89; O 0.51 -3.05 -12.45; O -2.59 0.58 12.61; O 2.71 0.58 12.61; Hf -1.38 -1.15 12.80; Hf -0.91 -1.30 -12.84; O -2.16 -3.03 -12.49; Hf -1.78 2.47 -12.68; O -0.33 4.18 -12.45; O -1.89 0.46 -13.06; Hf -1.34 2.32 12.96; O 3.14 -3.03 -12.49; O 0.36 3.61 12.75; O 1.20 -3.62 12.75; O 2.30 4.20 -12.49; Hf 3.51 2.47 -12.68; O -4.51 0.00 -12.64; Hf 3.92 -1.15 12.80; O 3.40 0.46 -13.06; Hf -0.94 -4.77 -12.68; O -5.22 0.57 12.57; Hf 4.38 -1.30 -12.84; O -1.48 -3.16 13.18; O 5.37 0.57 12.57; O -4.79 -3.05 -12.45; Hf 3.95 2.32 12.96; Hf -0.50 -4.92 12.96; O -4.10 -3.62 12.75; O -2.32 4.07 13.18; O 6.08 0.00 -12.64; O 2.97 4.07 13.18; Hf -6.21 -1.30 -12.84; O -1.75 -6.65 12.61; Hf 1.26 0.38 14.36; Hf -6.67 -1.15 12.79; O 1.94 2.28 -14.22; O -0.34 -0.97 14.53; O 2.34 -1.35 14.32; Hf 1.80 0.20 -14.47; O 0.30 -1.50 -14.55; O -0.74 2.64 -14.41; O -2.96 -1.35 14.32; Hf 1.69 -3.23 -14.25; O -3.36 2.28 -14.22; O -0.14 2.11 14.67; Hf 0.85 4.00 -14.25; O -2.34 -1.57 -14.58; Hf -3.50 0.20 -14.47; O -7.19 0.46 -13.06; Hf -4.04 0.38 14.36; O 2.95 -1.57 -14.58; O 2.52 2.05 14.70; Hf -3.61 -3.23 -14.25; O -2.77 2.05 14.70; O 0.10 -4.59 -14.41; Hf 1.37 3.81 14.59; Hf 2.21 -3.42 14.59; O -2.52 -4.96 -14.22; Hf -3.09 -3.42 14.59; O 4.55 2.64 -14.41; O 4.96 -0.97 14.53; O -5.00 -1.50 -14.55; O 1.50 5.88 14.32; O 0.71 -5.12 14.67; O -5.63 -0.97 14.53; O 5.59 -1.50 -14.55; O 5.16 2.11 14.67; O -1.93 -5.18 14.70; O 2.11 5.67 -14.58; Hf 6.55 0.38 14.36; O -1.89 0.55 -15.94; Hf 7.09 0.20 -14.47; Hf -0.85 -1.13 -16.21; O 3.40 0.55 -15.94; O 0.80 0.27 -16.29; O -1.48 -3.06 16.06; Hf -1.28 2.49 16.33; O 1.20 -3.33 -16.31; O 0.36 3.90 -16.31; O 3.81 -3.06 16.06; Hf 4.45 -1.13 -16.21; O 2.97 4.17 16.06; O -4.50 0.27 -16.29; Hf 4.02 2.49 16.33; Hf -0.44 -4.74 16.33; O -4.09 -3.33 -16.31; Hf -6.14 -1.13 -16.21; O 6.09 0.27 -16.29; O -7.19 0.55 -15.94"}, "run_times": ["relaxations with the learned potential PET-MAD, which propose the guest's sites, 3 runs (240 to 324 atoms): 282 to 1,034 s each on 16 vCPUs (AMD EPYC, Intel Xeon).", "r²SCAN relaxation, 6 runs (240 to 324 atoms): 183 to 827 s each on 16 vCPUs (AMD EPYC, Intel Xeon).", "r²SCAN single point, with a search for lower electronic states, in the DFT code, 2 runs (240 to 324 atoms): 31 to 46 s each on one H200.", "r²SCAN single point, with a search for lower electronic states, in the DFT code (240 atoms): 1,499 s on 16 vCPUs (Intel Xeon).", "r²SCAN band edges of the perfect crystal (12 atoms): 5 s on 16 vCPUs (AMD EPYC).", "HSE06 stresses of the perfect crystal, for its lattice, in the DFT code (12 atoms): 42 s on 16 vCPUs (AMD EPYC).", "HSE06 single point, with a search for lower electronic states, in the DFT code, 4 runs (240 to 324 atoms): 86 to 236 s each on one H100.", "HSE06 single point, with a search for lower electronic states, in the DFT code, 2 runs (240 to 324 atoms): 90 to 140 s each on one H200.", "HSE06 band edges of the perfect crystal (12 atoms): 14 s on 16 vCPUs (AMD EPYC).", "r²SCAN electronic permittivity of the perfect crystal (12 atoms): 29 s on 16 vCPUs (AMD EPYC).", "DD-PBE0 stresses of the perfect crystal, for its lattice, in the DFT code (12 atoms): 34 s on 16 vCPUs (AMD EPYC).", "DD-PBE0 single point, with a search for lower electronic states, in the DFT code, 3 runs (240 to 324 atoms): 98 to 308 s each on one H100.", "DD-PBE0 single point, with a search for lower electronic states, in the DFT code, 3 runs (240 to 324 atoms): 104 to 276 s each on one H200.", "DD-PBE0 band edges of the perfect crystal (12 atoms): 16 s on 16 vCPUs (AMD EPYC).", "PBEsol stresses of the perfect crystal, for its lattice, in the DFT code (12 atoms): 10 s on 16 vCPUs (AMD EPYC).", "PBEsol single point, with a search for lower electronic states, in the DFT code, 3 runs (240 to 324 atoms): 16 to 35 s each on one H100.", "PBEsol single point, with a search for lower electronic states, in the DFT code, 3 runs (240 to 324 atoms): 18 to 34 s each on one H200.", "PBEsol band edges of the perfect crystal (12 atoms): 4 s on 16 vCPUs (AMD EPYC).", "r²SCAN relaxation, 8 runs (324 atoms): 191 to 777 s each on 32 vCPUs (AMD EPYC, Intel Xeon).", "r²SCAN relaxation, 11 runs (324 atoms): 20 to 42 s each on one H100.", "r²SCAN single point, with a search for lower electronic states, in the DFT code, 8 runs (324 atoms): 46 to 67 s each on one H100.", "r²SCAN relaxation (324 atoms): 34 s on one H200."]}